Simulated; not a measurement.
{"step": "Mo(NH)(PF3)3* → MoN(PF3)3* + H*", "face": "β-Mo₂N(001)", "about": "Part of a network of reactions for the thermal atomic layer deposition of Mo2N on itself. The slab was cut from the crystal at rev-vdW-DF2's lattice (a = 4.244, c = 7.987 Å), and is 10.3 Å thick, with its lowest 67% of atoms held and Mo and N outermost. In rev-vdW-DF2 it had the lowest surface energy of 12 endings with the film's own formula, of 8 low-index faces that aren't polar, each in its smallest cell. In rev-vdW-DF2's tests of this slab with Cl, CO and an adatom, a finer k-mesh than the energies' moved an energy of adsorption by up to 0.03 eV (1.3%), a wider cell (where the site was the same) by 0.01 eV (0.4%), and more held layers by 0.01 eV (0.6%), where the percentages are of those energies' mean size. In rev-vdW-DF2 3.5% of the bulk crystal's phonon modes are imaginary, down to 125i cm⁻¹, so it may distort, though this slab didn't. By that functional's static energies this ending would take up more N wherever the film is stable, so a lone fragment here binds to a face that would probably be partly covered. Vibrations are taken on a rigid slab, so by the reduced mass the stretch of a bond to one of its N, other than H's, can be a quarter or more too low. The film is taken to be this form of the crystal, though it may grow in another, or be amorphous.", "method": "Plane-wave PAW DFT in our DFT code. rev-vdW-DF2 made the structures and vibrations, from starts that learned potentials proposed, and r²SCAN+rVV10, optB88-vdW and RPBE are single points on those structures. optB88-vdW is close kin to rev-vdW-DF2, so their agreement shows little, and RPBE has no dispersion, so it binds large fragments too weakly. A star marks what is adsorbed. Each fragment is alone in its cell on a clean face, where a film that grows is crowded and rough. Energies are electronic, with no zero-point energy unless they say so. The slab is Mo108N54, with its lowest 108 atoms held, in a cell of 1.62 nm² by 27.5 Å, with a dipole correction. Its k-mesh is 2×2 shifted for structures and 2×2 shifted for energies, which are extrapolated from a Gaussian smearing of 0.2 eV. Each energy had a search for lower electronic states. rev-vdW-DF2's also tested for a magnet, and the other methods have spin only where it found one. Wavenumbers are with the slab held still, so by the reduced mass the stretch of a bond to one of its atoms is too low, by up to about half where that atom is much the lighter. Reactants and products are each at their lowest found, and apart, from runs that aren't among those timed here. Atoms count as bonded within 1.22 times the sum of their covalent radii plus 0.1 Å, and hollows of different stacking aren't told apart.", "search": "The learned potential PET-MAD began 18 scans and 40 guesses with the bonds half made, and refined the lowest, which it also tried at 24 other places. Another learned potential climbed from 32 copies of the lowest tops. DFT tried 4 of the lowest paths, and a lower one may exist. Moves between sites and conformers are taken to be faster than the step. One calculator jumped between all these structures, which is the likely cause of any warning on its trajectory's energy.", "known_errors": ["Against 15 barriers of small molecules on Ru, Rh, Ir and NiAl, derived from measurements (three are those of functionals that match molecular beams, one of them RPBE), the mean absolute error was 0.41 eV (46% of the mean size) in rev-vdW-DF2, 0.50 (55%) in r²SCAN+rVV10, 0.35 (39%) in optB88-vdW and 0.16 (18%) in RPBE. On average rev-vdW-DF2 put the 7 from the gas 0.56 eV (77%) too low, the 5 splittings on the surface 0.29 eV (31%) too low and the 3 recombinations 0.28 eV (22%) too high. In rev-vdW-DF2, 29 differences between them of over 0.2 eV (0.87 on average) were 58% off, and 86% had the right sign. So rev-vdW-DF2 missed our pass mark (0.2 eV and 25%, with differences under 50% off and 85% right in sign). RPBE met it. Trends between faces are barely tested. No measured case had a halogen, a precursor or a large ligand, or was on Mo or a silicide.", "In all 26 whole reactions that were checked against tabulated enthalpies (of metal halides, carbonyls and RuO₄), all four methods put the way from the gaseous precursor to the film too far uphill, by a mean 1.6 to 1.9 eV a molecule (47% to 57% of the mean size). Their spread doesn't show this error, and how it's shared among the steps is unknown.", "A random 162 steps were searched again on PET-MAD alone, about three times as hard and from another seed. In rev-vdW-DF2 its top was over 0.1 eV lower (about 14% of a typical barrier) in 24, and that much higher in 11. Only 10 of the lower ones were converged saddles that lead to the products, and those were at most 0.5 eV lower.", "As a test of the program alone, VASP made r²SCAN+rVV10 single points on the same structures for 1099 steps of smaller fragments without spin. Its barriers differed from our DFT code's by a mean 0.004 eV (0.6% of their mean size), and by at most 0.03."], "outcome": "The top is a saddle that was converged on DFT's forces, with a negative curvature along its mode. DFT relaxations from its two sides gave the structures before and after it. Those could stop at 0.05 eV/Å, so either may be a shelf and no true minimum.", "top_above_the_reactants_eV": {"rev-vdW-DF2": 1.22, "r²SCAN+rVV10": 1.3, "optB88-vdW": 1.28, "RPBE": 1.24, "range": "0.08 eV, 6% of their mean size (0.08 eV without RPBE)"}, "reaction_energy_eV": {"rev-vdW-DF2": 0.28, "r²SCAN+rVV10": 0.34, "optB88-vdW": 0.34, "RPBE": 0.44, "range": "0.16 eV, 46% of their mean size (0.06 eV without RPBE)", "signs": "agree"}, "rates": {"about": "By transition-state theory, at kT/h over the highest in free energy of the top and the two sides, with no tunnelling, diffusion or count of equivalent paths. Where two fragments meet, a constant is per site, and is to be multiplied by both coverages. The adsorbate's atoms vibrate harmonically on a rigid slab, with imaginary modes and those under 50 cm⁻¹ raised to that, which understates the entropy of what is loosely bound.", "°C": [200, 300, 400], "forward": {"rev-vdW-DF2_zero_point_change_to_the_top_eV": -0.23, "rev-vdW-DF2_prefactor_over_the_top_at_300_°C_per_s": "2.3e+13", "log10_rate_constant_per_s": {"rev-vdW-DF2": [2.8, 4.7, 6.1], "r²SCAN+rVV10": [1.9, 4.0, 5.5], "optB88-vdW": [2.1, 4.2, 5.6], "RPBE": [2.5, 4.5, 5.9], "range": [0.9, 0.7, 0.6], "range_without_RPBE": [0.9, 0.7, 0.6]}}, "backward": {"rev-vdW-DF2_zero_point_change_to_the_top_eV": -0.04, "rev-vdW-DF2_prefactor_over_the_top_at_300_°C_per_s": "3.0e+13", "log10_rate_constant_per_s": {"rev-vdW-DF2": [3.9, 5.6, 6.8], "r²SCAN+rVV10": [3.7, 5.4, 6.7], "optB88-vdW": [3.8, 5.6, 6.8], "RPBE": [5.3, 6.8, 7.8], "range": [1.6, 1.4, 1.1], "range_without_RPBE": [0.2, 0.2, 0.1]}}}, "in_rev-vdW-DF2": {"apart": {"Mo(NH)(PF3)3*": "Mo to 4 Mo and 1 N; F to 1 Mo (×2); N to 2 Mo", "MoN(PF3)3*": "Mo to 3 Mo and 1 N; F to 1 Mo (×3); N to 3 Mo", "H*": "H to 4 Mo"}, "along_the_path": {"before": {"eV_against_the_top_on_the_structures_mesh": -1.23, "parting_N14–H15_Å": 1.02, "bonded": "Mo to 4 Mo and 1 N; F to 1 Mo; N to 2 Mo"}, "top": {"eV_against_the_top_on_the_structures_mesh": 0.0, "parting_N14–H15_Å": 1.44, "bonded": "Mo to 4 Mo and 1 N; F to 1 Mo; N to 2 Mo; H to 2 Mo"}, "after": {"eV_against_the_top_on_the_structures_mesh": -0.51, "parting_N14–H15_Å": 2.31, "bonded": "Mo to 4 Mo and 1 N; F to 1 Mo (×2); N to 2 Mo; H to 2 Mo"}}, "at_the_top": {"bonds_to_the_slab_Å": {"Mo1–N(s)": [2.06], "Mo1–Mo(s)": [2.9, 2.9, 2.96, 2.96], "F12–Mo(s)": [2.32], "N14–Mo(s)": [2.01, 2.06], "H15–Mo(s)": [2.11, 2.16]}, "own_bonds_Å": {"Mo1–P3": 2.33, "F2–P3": 1.59, "P3–F4": 1.58, "P3–F5": 1.59, "Mo1–P7": 2.35, "F6–P7": 1.59, "P7–F8": 1.58, "P7–F9": 1.59, "Mo1–P11": 2.32, "F10–P11": 1.6, "P11–F12": 1.73, "P11–F13": 1.63, "Mo1–N14": 2.19}, "bader_charge_e": -1.43, "bader_charges_e": {"Mo1": 0.72, "F2": -0.8, "P3": 2.19, "F4": -0.79, "F5": -0.81, "F6": -0.81, "P7": 2.21, "F8": -0.79, "F9": -0.8, "F10": -0.79, "P11": 1.8, "F12": -0.79, "F13": -0.81, "N14": -1.13}, "work_function_eV": {"clean": 4.16, "with_it": 4.93}, "d_band_centre_of_the_bonded_atoms_when_clean_eV": -0.32, "largest_move_of_a_slab_atom_Å": 0.38, "wavenumbers_cm-1": "1354i 18 30 36 37 41 50 58 76 100 103 117 144 176 186 192 200 204 212 273 292 311 334 335 338 352 355 366 373 395 466 478 484 496 520 538 677 681 759 771 781 786 795 802 841", "structure_Å": "Mo1 0.00 0.00 1.69; F2 0.71 2.97 3.16; P3 1.10 1.42 3.17; F4 1.06 1.21 4.74; F5 2.68 1.62 3.08; F6 -1.95 -2.45 3.08; P7 -1.54 -0.91 3.21; F8 -1.30 -0.93 4.77; F9 -3.01 -0.31 3.24; F10 1.49 -2.05 3.92; P11 1.51 -1.61 2.38; F12 1.71 -3.27 1.94; F13 3.13 -1.44 2.35; N14 -1.44 1.57 1.17; H15 -2.45 2.54 0.84; Mo(s) -0.10 -2.00 -0.41; Mo(s) -0.16 2.25 -0.22; N(s) -0.02 0.07 -0.37; Mo(s) -2.30 0.25 -0.16; Mo(s) 2.15 0.21 -0.25; Mo(s) 2.00 -4.01 -0.24; Mo(s) -4.27 2.32 -0.31; Mo(s) -2.21 4.33 -0.25"}}, "notes": ["Whatever has over nine atoms other than H is in a wider cell than the rest. Each energy is taken against its own cell's clean slab."], "doubts": ["Some of these results are doubtful; see the notes after them."], "notes_on_the_results": {"doubts": ["MoN(PF3)3* had the program's warning on its electronic state: density in vacuum."]}, "run_times": ["a search for a fragment's poses with the learned potential PET-MAD (177 atoms): 2,995 s on 16 vCPUs (AMD EPYC).", "a search for a step's saddles with the learned potential PET-MAD (177 atoms): 4,364 s on 16 vCPUs (Intel Xeon).", "rev-vdW-DF2 search for a saddle and its ends in our DFT code, with the learned potential PET-MAD choosing the steps, 2 runs (177 atoms): 1,802 to 11,281 s each on 16 vCPUs (Intel Xeon).", "rev-vdW-DF2 relaxation of a slab in our DFT code (162 atoms): 446 s on 16 vCPUs (Intel Xeon).", "rev-vdW-DF2 single point on a slab in our DFT code, with a search for lower electronic states, 3 runs (162 to 177 atoms): 73 to 1,044 s each on 16 vCPUs (AMD EPYC, Intel Xeon).", "r²SCAN+rVV10 single point on a slab in our DFT code, with a search for lower electronic states, 2 runs (162 to 177 atoms): 229 to 407 s each on 16 vCPUs (AMD EPYC).", "optB88-vdW single point on a slab in our DFT code, with a search for lower electronic states, 2 runs (162 to 177 atoms): 88 to 147 s each on 16 vCPUs (Intel Xeon).", "RPBE single point on a slab in our DFT code, with a search for lower electronic states, 2 runs (162 to 177 atoms): 68 to 146 s each on 16 vCPUs (AMD EPYC, Intel Xeon).", "searches for saddles and their ends with a learned potential, and not DFT (177 atoms): 21 s on one shared H100.", "rev-vdW-DF2 force constants of an adsorbate by finite differences in our DFT code, 3 runs (177 atoms): 2,136 to 2,661 s each on 16 vCPUs (AMD EPYC, Intel Xeon)."]}